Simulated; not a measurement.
{"title": "SiHCl* → SiH* + Cl*, bridging the two atoms of one dimer (Si and Si) on Si(001)-2×1", "sort": "decomposition of an adsorbed fragment", "process": "epitaxy on Si from the vapour, or its doping, pretreatment or contamination", "equation": "SiHCl* → SiH* + Cl*", "surface": "Si(001)-2×1: rows of dimers, eight to a cell. It is clean but for the reacting site. The site is the two atoms of one dimer (Si and Si), which the group bridges. In the equation, * marks a group on the surface.", "series": [{"series": "decomposition of an adsorbed fragment, as the reaction changes (crystal: Si; face: (001)-2×1; cover of the other sites: none; bridging the two atoms of one dimer (Si and Si))", "what_changes": "the reaction", "here": "SiHCl* → SiH* + Cl*"}, {"series": "decomposition of an adsorbed fragment, as the crystal changes (reaction: SiHCl* → SiH* + Cl*; face: (001)-2×1; cover of the other sites: none; site: the two atoms of one dimer, bridged)", "what_changes": "the crystal", "here": "Si, bridging the two atoms of one dimer (Si and Si)"}, {"series": "decomposition of an adsorbed fragment, as the crystal changes (reaction: SiHCl* → SiH* + Cl*; face: (001)-2×1; cover of the other sites: none; strain: that of growth on Si; bridging the two atoms of one dimer (Si and Si))", "what_changes": "the crystal", "here": "Si"}, {"series": "decomposition of an adsorbed fragment, as the site changes (reaction: SiHCl* → SiH* + Cl*; crystal: Si; face: (001)-2×1; cover of the other sites: none)", "what_changes": "the site", "here": "bridging the two atoms of one dimer (Si and Si)"}, {"series": "decomposition of an adsorbed fragment, as the top layers change (reaction: SiHCl* → SiH* + Cl*; crystal: Si; face: (001)-2×1; cover of the other sites: none; site: the two atoms of one dimer, bridged)", "what_changes": "the top layers", "here": "the crystal's own, bridging the two atoms of one dimer (Si and Si)"}], "method": {"slab": "The slab has 7 atomic layers, and was built at the bulk's r²SCAN+rVV10 lattice constants. Its lowest two layers are held, as is the underside's ending of H. The top's reconstruction and cover were chosen, and weren't tested against others. For this record DFT relaxed all but the 64 held atoms of the slab's 147 (Si₁₁₃H₃₃Cl), in a periodic cell of 15.37 by 15.37 Å at 90° (2.36 nm²) that is 25 Å high.", "dft": "Plane-wave PAW DFT in our DFT code, with a cutoff of 510 eV (around which the plane waves fade out), the single k-point (0.25, 0.25), Gaussian smearing of 0.02 eV and a dipole correction. Structures were converged on r²SCAN+rVV10's own forces, to 0.03 eV/Å unless a doubt says otherwise, by our optimiser, in which a learned potential only chooses the next point. Each energy is then a single point with a search for lower electronic states, magnetic ones included. The values in HSE06-D3(BJ), rev-vdW-DF2 and RPBE are such single points on r²SCAN+rVV10's structures, and not those methods' own minima or saddles. RPBE has no dispersion term, so can put a state that dispersion binds, as it does a large adsorbed molecule, far too high.", "search": "Paths were searched with the potential PET-MAD (PET-MAD-S 1.6, learned from r²SCAN without spin), with D3(BJ) added. From 4 choices of reacting atoms it relaxed 107 poses with the bonds half made, tried to climb from 15 of them to saddles, and drove the bonds from 10 other starts, and found 9 paths, repeats included. 2 of the lowest paths were then tried in DFT. The record gives one that runs downhill from the gas if there is one, and otherwise the lowest, preferring those without side reactions. Each saddle has a negative curvature in DFT, and was followed down on both sides. A lower path, or another reaction altogether, may exist.", "zero_point_terms": "They are harmonic, from the vibrations of 9 atoms at and around the reacting bonds, with all the others held. Each is for r²SCAN+rVV10's own states, and needn't suit a method whose value is between others.", "warnings": "The optimiser's points go through the program's interface for dynamics, which can warn of a trajectory's energy whenever the search jumps to an unrelated structure. A real change of electronic state at a given structure shows against its single point, and is then listed as a doubt."}, "known_errors": ["This sort of step missed our check against measurements. Against a barrier that we estimated from the measured lifetime of SiH₃ on Si(001) and an assumed prefactor, with zero-point terms added and the lowest of our mechanisms, r²SCAN+rVV10 was 0.34 eV too low (36% of its size). On the same structures the error was 0.34 eV (37%) in HSE06-D3(BJ), 0.53 eV (56%) in rev-vdW-DF2, 0.40 eV (43%) in RPBE.", "In 94 random steps of this kind, a second search with two to four times the tries found a path more than 0.1 eV lower, or one with no barrier, in 6, where barriers averaged 1.0 eV. Six slower ones hadn't ended, and neither search can find a mechanism that wasn't among its routes.", "On our structures, mostly of non-metals, VASP's single points repeated 133 of r²SCAN+rVV10's barriers to 0.008 eV on average (1% of their mean size), and 159 reaction energies to 0.012 eV (1%). A finer k-mesh moved such values by under 0.01 eV on average (under 1%), and by 0.17 eV at most.", "Energies are electronic ones, extrapolated to no smearing, with no zero-point, thermal or entropy terms and no spin–orbit coupling. They hold for this slab and coverage, and the slab's size wasn't varied for this case."], "reacting_bonds": {"site_and_mechanism": "the group's Cl moves to a surface Si atom that is two bonds from its site", "bonds_to_form": ["Cl146–Si15"], "bonds_to_break": ["Si145–Cl146"]}, "outcome": "One saddle was found on the path.", "values": [{"quantity": "barrier", "definition": "The energy of the saddle less that of the surface before the step.", "eV": {"r²SCAN+rVV10": 0.75, "HSE06-D3(BJ)": 0.82, "rev-vdW-DF2": 0.62, "RPBE": 0.79}, "agreement": "The slab's 3 methods with dispersion span 0.20 eV, or 27% of r²SCAN+rVV10's value.", "zero_point_term_to_add_eV": {"r²SCAN+rVV10": -0.03}}, {"quantity": "reverse barrier", "definition": "The energy of the saddle less that of the path's end.", "eV": {"r²SCAN+rVV10": 0.71, "HSE06-D3(BJ)": 0.7, "rev-vdW-DF2": 0.6, "RPBE": 0.64}, "agreement": "The slab's 3 methods with dispersion span 0.11 eV, or 15% of r²SCAN+rVV10's value.", "zero_point_term_to_add_eV": {"r²SCAN+rVV10": -0.02}}, {"quantity": "reaction energy", "definition": "The energy of the path's end less that of the surface before the step. It's negative where the step releases energy. The product is the minimum in which this path ends, and may not be the lowest.", "eV": {"r²SCAN+rVV10": 0.04, "HSE06-D3(BJ)": 0.12, "rev-vdW-DF2": 0.03, "RPBE": 0.15}, "agreement": "The slab's 3 methods with dispersion agree on the sign, and span 0.09 eV. RPBE, without dispersion, has the same sign as r²SCAN+rVV10.", "zero_point_term_to_add_eV": {"r²SCAN+rVV10": -0.01}}], "rate_constants": {"about": "log₁₀ of rates in s⁻¹ over one saddle at one site, by harmonic transition-state theory. Each takes its method's energies, and r²SCAN+rVV10's quantum vibrations of the atoms that the zero-point terms cover, with those under 50 cm⁻¹ raised to that. The spread is that of the methods with dispersion. It isn't the whole error, since tunnelling, other paths, anharmonic motion and the other atoms' entropy are left out. None is given where a barrier is too low for the theory, or from a molecule that the method binds by under 3kT. They haven't been checked against measurements, and aren't rates of growth or etching.", "tables": [{"of": "From the surface before the step over the saddle.", "rates": [{"celsius": 400, "log10_per_second": {"r²SCAN+rVV10": 6.8, "HSE06-D3(BJ)": 6.3, "rev-vdW-DF2": 7.8, "RPBE": 6.5}, "spread_in_decades": 1.5}, {"celsius": 600, "log10_per_second": {"r²SCAN+rVV10": 8.1, "HSE06-D3(BJ)": 7.7, "rev-vdW-DF2": 8.8, "RPBE": 7.8}, "spread_in_decades": 1.1}, {"celsius": 800, "log10_per_second": {"r²SCAN+rVV10": 8.9, "HSE06-D3(BJ)": 8.6, "rev-vdW-DF2": 9.5, "RPBE": 8.7}, "spread_in_decades": 0.9}, {"celsius": 1000, "log10_per_second": {"r²SCAN+rVV10": 9.4, "HSE06-D3(BJ)": 9.2, "rev-vdW-DF2": 9.9, "RPBE": 9.3}, "spread_in_decades": 0.7}]}, {"of": "Backwards from the path's end over the saddle.", "rates": [{"celsius": 400, "log10_per_second": {"r²SCAN+rVV10": 7.4, "HSE06-D3(BJ)": 7.5, "rev-vdW-DF2": 8.3, "RPBE": 8.0}, "spread_in_decades": 0.9}, {"celsius": 600, "log10_per_second": {"r²SCAN+rVV10": 8.6, "HSE06-D3(BJ)": 8.7, "rev-vdW-DF2": 9.3, "RPBE": 9.0}, "spread_in_decades": 0.7}, {"celsius": 800, "log10_per_second": {"r²SCAN+rVV10": 9.4, "HSE06-D3(BJ)": 9.5, "rev-vdW-DF2": 9.9, "RPBE": 9.7}, "spread_in_decades": 0.5}, {"celsius": 1000, "log10_per_second": {"r²SCAN+rVV10": 9.9, "HSE06-D3(BJ)": 10.0, "rev-vdW-DF2": 10.4, "RPBE": 10.2}, "spread_in_decades": 0.5}]}]}, "notes": ["A separate search over sites and conformers found no product of this equation alone that lies more than 0.05 eV below this path's.", "HSE06-D3(BJ)'s values are less sure, since the program warned of the surface before the step, the saddle and the path's end (dispersion reference change)."], "states": {"about": "All of these are r²SCAN+rVV10's, unless a key names another method. An atom's number is its place in the cell, and a bonded neighbour is any atom within about 1.3 times the sum of the covalent radii, which at a saddle can be a mere contact. Energies count from the surface before the step, with any arriving gas far away. An imaginary wavenumber is from DFT's curvature along a direction that the optimiser's model gave, so its size is a lower limit. Stiff vibrations are the harmonic ones above 1300 cm⁻¹, of the atoms around the reacting bonds alone. Bader's charges are left out where their basins were doubtful, and on a slab with covalent bonds between like atoms, where their signs can mislead. Löwdin's are on another scale, and are too positive by the electrons that their orbitals miss, as their mean shows. A slab's gap and edges are those of the whole thin slab at its k-points, surface states and underside included, so they aren't the material's own. Those points omit Γ, so they can overstate even the slab's gap, and serve only to compare states. The dipole is the whole cell's, and is positive where its positive end is on top.", "in_order": [{"state": "the surface before the step", "is": "a minimum", "energy_eV": 0.0, "lengths_Å": {"Cl146–Si15": 4.38, "Si145–Cl146": 2.05}, "stiff_vibrations_per_cm": [2202], "bonded_neighbours_Å": {"Si15": "Si16 2.32, Si31 2.33, Si27 2.33", "Si145": "H147 1.48, Cl146 2.05, Si11 2.32, Si12 2.32", "Cl146": "Si145 2.05"}, "loewdin_charges_e": {"Si15": 0.24, "Si145": 0.56, "Cl146": -0.2, "mean of all atoms": 0.04}, "gap_eV": {"r²SCAN+rVV10": 0.63, "HSE06-D3(BJ)": 1.01}, "band_edges_from_the_vacuum_eV": {"r²SCAN+rVV10": {"highest_filled": -5.33, "lowest_empty": -4.7}, "HSE06-D3(BJ)": {"highest_filled": -5.51, "lowest_empty": -4.5}}, "dipole_e_Å": -0.3}, {"state": "the path's start", "is": "a minimum", "energy_eV": 0.0, "lengths_Å": {"Cl146–Si15": 4.37, "Si145–Cl146": 2.05}}, {"state": "the saddle", "is": "a saddle", "energy_eV": 0.75, "lengths_Å": {"Cl146–Si15": 2.26, "Si145–Cl146": 2.49}, "angles_deg": {"Si145–Cl146–Si15": 91}, "imaginary_wavenumber_per_cm": 107, "stiff_vibrations_per_cm": [2139], "bonded_neighbours_Å": {"Si15": "Cl146 2.26, Si27 2.34, Si31 2.37, Si16 2.39", "Si145": "H147 1.49, Si11 2.31, Si12 2.45, Cl146 2.49", "Cl146": "Si15 2.26, Si145 2.49"}, "loewdin_charges_e": {"Si15": 0.3, "Si145": 0.37, "Cl146": -0.13, "mean of all atoms": 0.04}, "gap_eV": {"r²SCAN+rVV10": 0.59, "HSE06-D3(BJ)": 0.94}, "dipole_e_Å": -0.15}, {"state": "the path's end", "is": "a minimum", "energy_eV": 0.04, "lengths_Å": {"Cl146–Si15": 2.09, "Si145–Cl146": 3.67}, "stiff_vibrations_per_cm": [2135], "bonded_neighbours_Å": {"Si15": "Cl146 2.09, Si27 2.32, Si31 2.32, Si16 2.38", "Si145": "H147 1.50, Si12 2.33, Si11 2.45, Si16 2.54", "Cl146": "Si15 2.09"}, "loewdin_charges_e": {"Si15": 0.37, "Si145": 0.28, "Cl146": -0.24, "mean of all atoms": 0.04}, "gap_eV": {"r²SCAN+rVV10": 0.63, "HSE06-D3(BJ)": 0.99}, "dipole_e_Å": -0.23, "other_bonds_since_the_reactants": "Si16–Si145 formed"}]}, "structures": {"about": "Positions in Å of the reacting groups and the atoms that hold them, with the vacuum along +z. The slab is periodic in its plane, so two bonded atoms may be printed a cell apart. The minima and saddles are r²SCAN+rVV10's.", "the path's start": "Si11 8.45 7.68 14.91; Si12 10.89 7.69 14.89; Si15 8.75 11.58 14.57; Si16 10.97 11.55 15.26; Si27 7.80 9.61 13.76; Si31 7.81 13.57 13.82; Si145 9.68 7.62 16.87; Cl146 9.61 9.22 18.14; H147 9.65 6.35 17.64", "the saddle": "Si11 8.39 7.75 14.85; Si12 10.77 7.80 14.82; Si15 8.57 11.46 14.84; Si16 10.93 11.39 15.17; Si27 7.82 9.63 13.58; Si31 7.79 13.49 13.89; Si145 9.44 8.73 16.66; Cl146 8.03 10.76 16.91; H147 9.29 8.33 18.10", "the path's end": "Si11 8.62 7.97 14.98; Si12 10.99 7.72 14.77; Si15 8.23 11.54 14.84; Si16 10.57 11.14 15.05; Si27 7.77 9.64 13.58; Si31 7.77 13.56 13.78; Si145 10.20 9.08 16.48; Cl146 7.38 11.42 16.74; H147 10.19 8.94 17.97"}, "run_times": ["relaxations with the learned potential PET-MAD and D3(BJ) (147 atoms): 32 s on 8 vCPUs (AMD EPYC).", "r²SCAN+rVV10 relaxation in our DFT code, with the learned potential PET-MAD choosing the steps, 12 runs (147 atoms): 81 to 762 s each on 16 vCPUs (AMD EPYC, Intel Xeon).", "r²SCAN+rVV10 single point in our DFT code, with a search for lower electronic states, 15 runs (147 atoms): 129 to 820 s each on 16 vCPUs (AMD EPYC, Intel Xeon).", "search for the step's paths with the learned potential PET-MAD and D3(BJ) (147 atoms): 2,606 s on 16 vCPUs (Intel Xeon).", "r²SCAN+rVV10 search for saddles and their ends in our DFT code, with the learned potential PET-MAD choosing the steps (147 atoms): 1,769 s on 16 vCPUs (Intel Xeon Platinum 8488C).", "rev-vdW-DF2 single point in our DFT code, with a search for lower electronic states (147 atoms): 166 s on 16 vCPUs (AMD EPYC 9755).", "RPBE single point in our DFT code, with a search for lower electronic states (147 atoms): 91 s on 16 vCPUs (Intel Xeon).", "HSE06-D3(BJ) single point in our DFT code, with a search for lower electronic states (147 atoms): 868 s on 16 vCPUs (Intel Xeon).", "rev-vdW-DF2 single points on 2 structures in our DFT code, with a search for lower electronic states (147 atoms): 199 s on 16 vCPUs (Intel Xeon).", "RPBE single points on 2 structures in our DFT code, with a search for lower electronic states (147 atoms): 242 s on 16 vCPUs (AMD EPYC 9755).", "HSE06-D3(BJ) single points on 2 structures in our DFT code, with a search for lower electronic states (147 atoms): 1,651 s on 16 vCPUs (Intel Xeon).", "r²SCAN+rVV10 force constants by finite differences in our DFT code, 3 runs (147 atoms): 678 to 770 s each on 16 vCPUs (AMD EPYC).", "search for the lowest product with the learned potential PET-MAD and D3(BJ) (147 atoms): 482 s on 16 vCPUs (AMD EPYC)."]}